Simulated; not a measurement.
{"formula": "ScTi2Cu6", "space_group": "R-3m", "property": "a calculation that gave no result", "of": {"calculation": "magnetocrystalline anisotropy", "settings": {"functional": "r2SCAN", "self-consistent": false}}, "method": {"name": "magnetocrystalline anisotropy, for the crystal as relaxed in r²SCAN", "program": "dft"}, "notes": ["The remaining notes are on the crystal's structure and ground state.", "r²SCAN can give a metal moments that are too large, or that the real one lacks, and can choose the wrong order."], "structure": {"cell": {"a": 7.324, "c": 7.952}, "sites": [["Sc", "3a", 0, 0, 0], ["Ti", "6c", 0, 0, 0.3443], ["Cu", "18g", 0.3333, 0, 0.5]], "relaxed_in": "r²SCAN", "starting_structure": "a calculated one from the Alexandria database"}, "ground_state": {"method": "r²SCAN", "program": "dft", "energy_above_hull_meV_per_atom": 76, "magnetic_order": "antiferromagnetic"}, "notes_on_the_results": {"notes": ["The anisotropy is not settled, since the spins' response to spin–orbit coupling could not be solved."]}, "run_times": {"this_calculation": ["r²SCAN single point with force-theorem magnetic anisotropy, stopped by an error (18 atoms, 175 k-points, spin-polarised): 63 s on 16 vCPUs (Intel Xeon)."]}}